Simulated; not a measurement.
{"formula": "ZnC2O4N4H6", "space_group": "Pc", "property": "phonon spectrum", "method": {"name": "harmonic phonons by finite displacements in r²SCAN+rVV10", "program": "The DFT code for the forces and phonopy 4.13 for the interpolation, with our own scripts for the force constants and sums", "known_error": "In our tests of r²SCAN on insulators without moments, the highest optical frequency at Γ, without any longitudinal shift, was typically 1.3% from the measured one (91 crystals) and the entropy at 298 K 1.2% (62), with nine in ten within about 6 and 4%, but one soft polar mode was 30% too low."}, "notes": ["The force constants are from frozen waves at 8 distinct wavevectors, on a superlattice that is at least 10 Å across.", "The LO–TO splitting is from Born charges and ε∞ found by perturbation theory with r²SCAN.", "The optical frequencies at Γ are without the shift of the longitudinal modes.", "The sums over the modes are given whether or not the crystal survives to each temperature, and leave out anharmonicity and thermal expansion.", "An instability between the calculated wavevectors could be missed, as could a weak one to a uniform strain.", "The Debye temperature is that of a Debye spectrum with the same mean frequency, and can lie far from the usual one, which rests on the sound waves.", "The dispersion's lines are in the reciprocal axes of the conventional cell, and run from Γ up to the wave that doubles the primitive cell. A point with * is interpolated, which is least sure for the lowest branches, and can make a real mode imaginary. At ζ = 0 the longitudinal modes have their shift for that direction. Only the lowest and the highest modes are listed, and … stands for the rest.", "Wavevectors q are in the reciprocal axes of the conventional cell.", "The remaining notes are on the crystal's structure and ground state.", "The gap in r²SCAN+rVV10 is typically 20 to 30% too narrow, by our tests."], "caution": "Some of these results are doubtful; see the notes after them.", "structure": {"cell": {"a": 6.518, "b": 5.007, "c": 8.949, "beta": 108.02}, "sites": [["Zn", "2a", -0.0094, 0.2176, 0.005], ["C", "2a", 0.1756, 0.1063, 0.325], ["C", "2a", 0.6937, 0.39, 0.7241], ["O", "2a", 0.0279, 0.0092, 0.2106], ["O", "2a", 0.236, 0.0008, 0.4616], ["O", "2a", 0.603, 0.4956, 0.0956], ["O", "2a", 0.8584, 0.4817, 0.8302], ["N", "2a", 0.1935, 0.4741, 0.1624], ["N", "2a", 0.2816, 0.3298, 0.3028], ["N", "2a", 0.6017, 0.1583, 0.7565], ["N", "2a", 0.713, 0.01, 0.8905], ["H", "2a", 0.1211, 0.3549, 0.6843], ["H", "2a", 0.3175, 0.4777, 0.6198], ["H", "2a", 0.3854, 0.4229, 0.398], ["H", "2a", 0.4932, 0.0611, 0.6664], ["H", "2a", 0.6165, 0.0125, 0.4599], ["H", "2a", 0.7542, 0.1749, 0.3588]], "relaxed_in": "r²SCAN+rVV10", "starting_structure": "a measured one from the Crystallography Open Database"}, "values": {"has_imaginary_modes": false, "highest_frequency_cm-1": 3481, "optical_frequencies_at_gamma_cm-1": [82, 84, 93, 98, 103, 108, 118, 120, 131, 131, 149, 177, 179, 187, 194, 202, 212, 213, 227, 236, 241, 241, 244, 258, 259, 274, 276, 282, 294, 340, 346, 488, 493, 507, 522, 596, 607, 607, 618, 621, 633, 674, 679, 697, 706, 728, 747, 757, 758, 769, 776, 806, 807, 817, 835, 994, 999, 1017, 1019, 1110, 1112, 1127, 1129, 1204, 1215, 1248, 1249, 1333, 1336, 1363, 1371, 1375, 1386, 1398, 1406, 1473, 1473, 1522, 1525, 1578, 1600, 1605, 1630, 1652, 1659, 1662, 1667, 3282, 3282, 3305, 3308, 3359, 3367, 3384, 3389, 3459, 3461, 3478, 3479], "highest_longitudinal_frequency_at_gamma_cm-1": 3481, "frequencies_at_zone_boundary_cm-1": {"q = (1/2, 0, 0)": [37, 53, 69, 69, 84, 94, 103, 104, 106, 119, 127, 138, 139, 151, 167, 172, 175, 177, 209, 210, 214, 218, 234, 242, 242, 250, 269, 271, 288, 288, 297, 302, 338, 339, 486, 495, 509, 522, 600, 605, 606, 626, 626, 634, 668, 681, 704, 709, 724, 753, 766, 768, 774, 776, 803, 805, 820, 836, 995, 999, 1016, 1019, 1110, 1122, 1128, 1131, 1212, 1218, 1250, 1251, 1336, 1337, 1369, 1372, 1376, 1390, 1398, 1399, 1470, 1476, 1522, 1530, 1585, 1585, 1618, 1627, 1653, 1654, 1663, 1682, 3282, 3283, 3306, 3307, 3359, 3366, 3385, 3402, 3459, 3465, 3479, 3481], "q = (0, 0, 1/2)": [47, 47, 54, 54, 90, 90, 105, 105, 113, 113, 131, 131, 145, 145, 177, 177, 191, 191, 204, 204, 218, 218, 239, 239, 246, 246, 253, 253, 284, 284, 302, 302, 340, 340, 490, 490, 515, 515, 606, 606, 610, 610, 627, 627, 680, 680, 697, 697, 741, 741, 760, 760, 770, 770, 806, 806, 826, 826, 997, 997, 1017, 1017, 1114, 1114, 1130, 1130, 1210, 1210, 1248, 1248, 1336, 1336, 1369, 1369, 1382, 1382, 1400, 1400, 1473, 1473, 1523, 1523, 1601, 1601, 1639, 1639, 1658, 1658, 1667, 1667, 3282, 3282, 3306, 3306, 3366, 3366, 3388, 3388, 3463, 3463, 3478, 3478], "q = (0, 1/2, 0)": [56, 67, 72, 80, 87, 87, 100, 102, 109, 111, 119, 128, 153, 153, 175, 179, 195, 199, 206, 209, 227, 229, 237, 241, 242, 246, 259, 263, 273, 274, 291, 291, 352, 355, 478, 483, 504, 507, 599, 607, 607, 618, 625, 631, 676, 690, 693, 702, 728, 753, 757, 757, 768, 775, 800, 803, 805, 810, 1002, 1006, 1019, 1023, 1114, 1115, 1130, 1133, 1203, 1209, 1245, 1248, 1333, 1334, 1363, 1368, 1386, 1387, 1413, 1415, 1480, 1483, 1522, 1526, 1582, 1597, 1616, 1622, 1658, 1661, 1673, 1680, 3291, 3295, 3310, 3323, 3360, 3366, 3386, 3388, 3461, 3461, 3477, 3478], "q = (1/2, 0, 1/2)": [57, 57, 64, 64, 78, 78, 105, 105, 110, 110, 128, 128, 148, 148, 168, 168, 175, 175, 208, 208, 229, 229, 241, 241, 246, 246, 269, 269, 278, 278, 290, 290, 346, 346, 490, 490, 515, 515, 605, 605, 611, 611, 630, 630, 684, 684, 701, 701, 739, 739, 766, 766, 781, 781, 804, 804, 826, 826, 997, 997, 1018, 1018, 1114, 1114, 1128, 1128, 1214, 1214, 1250, 1250, 1336, 1336, 1368, 1368, 1386, 1386, 1404, 1404, 1472, 1472, 1526, 1526, 1577, 1577, 1624, 1624, 1653, 1653, 1673, 1673, 3282, 3282, 3307, 3307, 3363, 3363, 3392, 3392, 3460, 3460, 3479, 3479], "q = (0, 1/2, 1/2)": [59, 59, 77, 77, 88, 88, 100, 100, 120, 120, 128, 128, 153, 153, 178, 178, 193, 193, 209, 209, 225, 225, 234, 234, 242, 242, 258, 258, 282, 282, 300, 300, 347, 347, 480, 480, 505, 505, 604, 604, 611, 611, 629, 629, 680, 680, 698, 698, 742, 742, 758, 758, 769, 769, 802, 802, 807, 807, 1005, 1005, 1020, 1020, 1115, 1115, 1132, 1132, 1206, 1206, 1246, 1246, 1334, 1334, 1368, 1368, 1387, 1387, 1407, 1407, 1481, 1481, 1523, 1523, 1598, 1598, 1617, 1617, 1660, 1660, 1676, 1676, 3293, 3293, 3314, 3314, 3364, 3364, 3388, 3388, 3462, 3462, 3478, 3478], "q = (1/2, 1/2, 1/2)": [60, 60, 72, 72, 93, 93, 105, 105, 113, 113, 128, 128, 146, 146, 171, 171, 202, 202, 205, 205, 226, 226, 234, 234, 252, 252, 268, 268, 274, 274, 292, 292, 353, 353, 479, 479, 506, 506, 605, 605, 608, 608, 630, 630, 674, 674, 700, 700, 732, 732, 760, 760, 775, 775, 802, 802, 809, 809, 1004, 1004, 1020, 1020, 1116, 1116, 1132, 1132, 1207, 1207, 1248, 1248, 1335, 1335, 1367, 1367, 1389, 1389, 1409, 1409, 1479, 1479, 1515, 1515, 1593, 1593, 1622, 1622, 1655, 1655, 1679, 1679, 3292, 3292, 3316, 3316, 3364, 3364, 3388, 3388, 3461, 3461, 3478, 3478], "q = (1/2, 1/2, 0)": [63, 77, 78, 83, 84, 88, 103, 113, 114, 117, 120, 136, 138, 150, 168, 171, 196, 198, 210, 212, 216, 221, 227, 228, 252, 257, 264, 273, 277, 286, 295, 297, 345, 348, 475, 484, 505, 508, 597, 604, 605, 621, 630, 630, 665, 683, 699, 704, 724, 742, 758, 759, 770, 777, 802, 803, 806, 812, 1003, 1007, 1018, 1021, 1114, 1120, 1132, 1133, 1206, 1208, 1245, 1248, 1333, 1336, 1366, 1371, 1385, 1387, 1405, 1407, 1478, 1480, 1515, 1515, 1585, 1601, 1622, 1627, 1655, 1656, 1678, 1682, 3292, 3293, 3311, 3318, 3360, 3366, 3389, 3390, 3460, 3463, 3477, 3478]}, "dispersion_cm-1": {"(ζ, 0, 0)": {"ζ = 0": [0, 0, 0, 82, 84, 93, 102, 105, 108, 118, 122, 131, 132, 149, 177, 179, 189, "…", 3402, 3461, 3465, 3479, 3481], "ζ = 1/4*": [26, 36, 64, 76, 78, 90, 101, 106, 111, 116, 120, 132, 143, 143, 173, "…", 3402, 3460, 3465, 3479, 3481], "ζ = 1/2": [37, 53, 69, 69, 84, 94, 103, 104, 106, 119, 127, 138, 139, 151, 167, "…", 3402, 3459, 3465, 3479, 3481]}, "(0, ζ, 0)": {"ζ = 0": [0, 0, 0, 83, 83, 93, 98, 103, 109, 120, 124, 131, 136, 149, 178, 187, 188, "…", 3389, 3459, 3463, 3478, 3479], "ζ = 1/4*": [39, 46, 66, 80, 83, 88, 97, 103, 112, 113, 120, 140, 144, 148, 173, "…", 3389, 3460, 3462, 3477, 3479], "ζ = 1/2": [56, 67, 72, 80, 87, 87, 100, 102, 109, 111, 119, 128, 153, 153, 175, "…", 3388, 3461, 3461, 3477, 3478]}, "(0, 0, ζ)": {"ζ = 0": [0, 0, 0, 82, 86, 93, 98, 108, 110, 118, 123, 131, 132, 149, 177, 179, 187, "…", 3391, 3461, 3465, 3478, 3479], "ζ = 1/4*": [24, 25, 51, 74, 78, 95, 101, 106, 111, 116, 124, 134, 137, 148, 174, "…", 3391, 3461, 3464, 3478, 3478], "ζ = 1/2": [47, 47, 54, 54, 90, 90, 105, 105, 113, 113, 131, 131, 145, 145, 177, 177, 191, 191, 204, 204, 218, 218, 239, 239, 246, 246, 253, 253, 284, 284, "…", 3306, 3306, 3366, 3366, 3388, 3388, 3463, 3463, 3478, 3478]}}, "density_of_states": {"bin_width_cm-1": 200, "percent_of_modes": [17, 16, 4, 15, 5, 7, 10, 7, 6, 0, 0, 0, 0, 0, 0, 0, 8, 4]}, "mean_frequency_cm-1": 1046, "mean_frequency_by_element_cm-1": {"Zn": 173, "C": 1007, "O": 506, "N": 706, "H": 1791}, "debye_temperature_of_the_mean_frequency_K": 2006, "widest_gap_cm-1": 1595, "branch_groups": [{"branches": 14, "range_cm-1": [0, 155], "kinetic_energy_percent": {"O": 37, "N": 25, "Zn": 25}}, {"branches": 18, "range_cm-1": [165, 315], "kinetic_energy_percent": {"O": 40, "N": 36, "Zn": 11}}, {"branches": 2, "range_cm-1": [338, 355], "kinetic_energy_percent": {"O": 45, "N": 29, "Zn": 19}}, {"branches": 2, "range_cm-1": [475, 495], "kinetic_energy_percent": {"N": 42, "O": 37, "H": 15}}, {"branches": 2, "range_cm-1": [504, 522], "kinetic_energy_percent": {"N": 49, "O": 31, "H": 13}}, {"branches": 6, "range_cm-1": [596, 636], "kinetic_energy_percent": {"O": 35, "H": 32, "N": 29}}, {"branches": 4, "range_cm-1": [665, 710], "kinetic_energy_percent": {"H": 71, "N": 16}}, {"branches": 6, "range_cm-1": [723, 784], "kinetic_energy_percent": {"O": 32, "H": 30, "N": 22, "C": 15}}, {"branches": 4, "range_cm-1": [799, 836], "kinetic_energy_percent": {"C": 62, "H": 19, "O": 15}}, {"branches": 2, "range_cm-1": [994, 1007], "kinetic_energy_percent": {"O": 45, "N": 36, "H": 13}}, {"branches": 2, "range_cm-1": [1016, 1023], "kinetic_energy_percent": {"O": 44, "N": 43}}, {"branches": 4, "range_cm-1": [1110, 1134], "kinetic_energy_percent": {"N": 65, "H": 27}}, {"branches": 2, "range_cm-1": [1203, 1218], "kinetic_energy_percent": {"H": 62, "N": 22, "O": 12}}, {"branches": 2, "range_cm-1": [1245, 1252], "kinetic_energy_percent": {"H": 76, "N": 13}}, {"branches": 2, "range_cm-1": [1333, 1337], "kinetic_energy_percent": {"H": 83, "N": 10}}, {"branches": 4, "range_cm-1": [1363, 1390], "kinetic_energy_percent": {"H": 60, "C": 24, "O": 11}}, {"branches": 2, "range_cm-1": [1397, 1416], "kinetic_energy_percent": {"H": 53, "C": 29, "O": 14}}, {"branches": 2, "range_cm-1": [1470, 1483], "kinetic_energy_percent": {"H": 40, "N": 27, "C": 26}}, {"branches": 2, "range_cm-1": [1515, 1530], "kinetic_energy_percent": {"C": 36, "H": 33, "N": 22}}, {"branches": 8, "range_cm-1": [1576, 1687], "kinetic_energy_percent": {"H": 51, "C": 32}}, {"branches": 2, "range_cm-1": [3282, 3295], "kinetic_energy_percent": {"H": 94}}, {"branches": 2, "range_cm-1": [3305, 3326], "kinetic_energy_percent": {"H": 95}}, {"branches": 2, "range_cm-1": [3359, 3367], "kinetic_energy_percent": {"H": 92}}, {"branches": 2, "range_cm-1": [3384, 3402], "kinetic_energy_percent": {"H": 92}}, {"branches": 2, "range_cm-1": [3459, 3468], "kinetic_energy_percent": {"H": 93}}, {"branches": 2, "range_cm-1": [3477, 3481], "kinetic_energy_percent": {"H": 93}}], "zero_point_energy_meV_per_atom": 194.5, "vibrational_free_energy_meV_per_atom": {"50 K": 194, "100 K": 193, "200 K": 187, "298 K": 177, "600 K": 125, "1000 K": 16}, "vibrational_entropy_J_per_K_mol_atoms": {"50 K": 1.1, "100 K": 3.5, "200 K": 8.0, "298 K": 11.8, "600 K": 21.3, "1000 K": 30.7}, "isochoric_heat_capacity_J_per_K_mol_atoms": {"50 K": 2.1, "100 K": 4.9, "200 K": 8.3, "298 K": 10.9, "600 K": 16.4, "1000 K": 19.9}, "isochoric_specific_heat_at_298_K_J_per_g_K": 0.861, "mean_on_site_force_constant_N_per_m": {"Zn": 173, "C": 919, "O": 411, "N": 787, "H": 266}, "rms_displacement_along_one_axis_at_298_K_Å": {"Zn": 0.121, "C": 0.113, "O": 0.136, "N": 0.124, "H": 0.183}, "rms_displacement_along_one_axis_at_0_K_Å": {"Zn": 0.049, "C": 0.057, "O": 0.068, "N": 0.065, "H": 0.133}, "rms_displacement_by_axis_at_298_K_Å": {"Zn": {"a": 0.138, "b": 0.116, "c": 0.123}, "C": {"a": 0.116, "b": 0.116, "c": 0.111}, "O": {"a": 0.147, "b": 0.139, "c": 0.131}, "N": {"a": 0.13, "b": 0.118, "c": 0.133}, "H": {"a": 0.189, "b": 0.183, "c": 0.185}}}, "ground_state": {"method": "r²SCAN+rVV10", "program": "dft", "energy_above_hull_meV_per_atom": 122, "magnetic_order": "none"}, "notes_on_the_results": {"notes": ["The zone's boundary is listed only where a wave doubles the cell. The softest mode there has 50% of its kinetic energy on Zn, 23% on O and 18% on N, and moves the atoms mostly along c. Zn moves furthest.", "The displacements are rough, since they rest on long waves that slide layers, chains or molecules past one another.", "The remaining notes are on the crystal's structure and ground state.", "Its volume ends 6% smaller than in the measured structure from which it began. The calculation leaves out thermal and zero-point expansion."]}, "run_times": {"this_property": ["r²SCAN+rVV10 single point, 460 runs: from 8 s (34 atoms, 64 k-points) to 57 s (68 atoms, 32 k-points) on 16 vCPUs, summing to 3.4 h.", "r²SCAN DFPT permittivity and Born charges with their ground state (34 atoms, 36 k-points, further k-points of its own for the field's response): 19 s on 4 vCPUs (AMD EPYC 9R45).", "phonopy, phonon spectrum and thermal properties from given force constants (34 atoms): 15 s on 4 vCPUs (AMD EPYC).", "phonopy, phonon density of states from given force constants (34 atoms): 6 s on 4 vCPUs (AMD EPYC).", "phonopy, phonon dispersion from given force constants (34 atoms): 2 s on 4 vCPUs (AMD EPYC).", "Together these used 55 vCPU-hours."]}}